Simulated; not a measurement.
{"formula": "Y(CO3)F", "space_group": "P-62m", "property": "electric field gradients and quadrupole couplings", "method": {"name": "r²SCAN", "program": "dft", "known_error": "In our tests on 74 crystals, 83 quadrupole couplings of various elements lay typically 10% from the measured ones, and within 25% four times in five, though small ones can be far off."}, "notes": ["The gradients are for atoms at rest. Vzz is the tensor's principal value of largest size. A coupling is the size of eQVzz/h, for the isotope's tabulated quadrupole moment Q (Stone, IAEA, INDC(NDS)-0833, 2021). A site's number counts its element's sites in the structure's order.", "The remaining notes are on the crystal's structure and ground state.", "The gap in r²SCAN is typically 20 to 30% too narrow, by our tests."], "caution": "Some of these results are doubtful; see the notes after them.", "values": {"sites": {"Y": {"Vzz_1e21_V_per_m2": 1.41, "asymmetry": 0.33}, "C": {"Vzz_1e21_V_per_m2": 3.27, "asymmetry": 0.04}, "O1": {"Vzz_1e21_V_per_m2": 10.2, "asymmetry": 0.66, "Vzz_axis": "at right angles to c (towards a neighbouring C)", "isotope": "17O", "quadrupole_coupling_size_MHz": 6.3, "highest_NQR_line_MHz": 1.76}, "O2": {"Vzz_1e21_V_per_m2": -12.4, "asymmetry": 0.93, "Vzz_axis": "at 90° to its shortest bond (to C)", "isotope": "17O", "quadrupole_coupling_size_MHz": 7.68, "highest_NQR_line_MHz": 2.05}, "F1": {"Vzz_1e21_V_per_m2": -5.6, "asymmetry": 0.0}, "F2": {"Vzz_1e21_V_per_m2": -3.65, "asymmetry": 0.0}}}, "structure": {"cell": {"a": 6.873, "c": 4.757}, "sites": [["Y", "3f", 0.3229, 0, 0], ["C", "3g", 0.6036, 0, 0.5], ["O", "3g", 0.4162, 0, 0.5], ["O", "6i", 0.6916, 0, 0.2641], ["F", "1a", 0, 0, 0], ["F", "2c", "1/3", "2/3", 0]], "relaxed_in": "r²SCAN", "starting_structure": "a guess, made by putting other elements into another crystal's structure, and relaxing or resizing it with learned potentials"}, "ground_state": {"method": "r²SCAN", "program": "dft", "energy_above_hull_meV_per_atom": 44, "magnetic_order": "none"}, "notes_on_the_results": {"notes": ["By Löwdin's projections, O1's p orbital along the axis of Vzz holds 1.44 electrons, and the two across it 1.71 each on average; O2's p orbital along the axis of Vzz holds 1.82 electrons, and the two across it 1.53 each on average. These counts move charge from anions to cations, so they compare only between sites with like neighbours, and to about 0.03 electron. In our tests such counts followed large changes of a gradient, but not always those of about 10%.", "Where the asymmetry is near 1, Vzz's sign and axis say little.", "The remaining notes are on the crystal's structure and ground state.", "The crystal lies 44 meV per atom above another structure of this formula, one from our own calculations in space group P-62c."]}, "run_times": {"this_property": ["r²SCAN single point with electric field gradients (18 atoms, 288 k-points): 15 s on 4 vCPUs (AMD EPYC).", "r²SCAN single point (18 atoms, 288 k-points): 22 s on 4 vCPUs (AMD EPYC).", "Together these used 2.5 vCPU-minutes."]}}